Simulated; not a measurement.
{"formula": "Ni2CuIn", "space_group": "Pmmn", "property": "plasma frequency and Fermi velocity", "method": {"name": "r²SCAN", "program": "The DFT code and BoltzTraP2 26.3.1", "known_error": "In our tests on 28 metals, its plasma frequencies missed the measured ones by 13% in the median and were mostly too high, most of all in the magnets Fe and FeSn, at 1.7 and 2.6 times the measured."}, "notes": ["BoltzTraP2 interpolated the bands from 832 irreducible k-points. The sums over the Fermi surface are at 300 K, without spin–orbit coupling. The plasma frequency is Drude's, unscreened. All electrons are taken to have one mean free path λ, which isn't calculated. Correlations that make electrons heavier are left out."], "caution": "The crystal's structure or ground state is in some doubt; see the notes after the results.", "values": {"plasma_frequency_eV": 5.46, "rms_fermi_velocity_1e5_m_per_s": 5.79, "resistivity_times_mean_free_path_1e-16_ohm_m2": 9.86, "lowest_plasma_frequency_eV": 4.83, "highest_plasma_frequency_eV": 5.89, "resistivity_times_mean_free_path_along_best_axis_1e-16_ohm_m2": 8.14, "resistivity_times_mean_free_path_along_worst_axis_1e-16_ohm_m2": 13.2}, "structure": {"origin_choice": 2, "cell": {"a": 4.257, "b": 5.409, "c": 4.487}, "sites": [["Ni", "4e", 0.25, 0.5028, 0.1744], ["Cu", "2a", 0.25, 0.25, 0.7086], ["In", "2b", 0.25, 0.75, 0.6766]], "relaxed_in": "r²SCAN", "starting_structure": "a calculated one from the Alexandria database"}, "ground_state": {"method": "r²SCAN", "program": "dft", "energy_above_hull_meV_per_atom": 52, "magnetic_order": "none"}, "notes_on_the_results": {"notes": ["The plasma frequency is 5.89 eV along a, 5.61 along c and 4.83 along b, with a root mean square of 5.46. On their own k-mesh, these sums have 0.44 states per eV and atom at the Fermi level.", "The resistivity times λ is 8.14 × 10⁻¹⁶ Ω m² along a, 9.46 along c and 13.2 along b, with a harmonic mean of 9.86.", "The remaining notes are on the crystal's structure and ground state.", "Another structure of this formula, one from Alexandria in space group I4/mmm, lies 6 meV per atom below the crystal."]}, "run_times": {"this_property": ["r²SCAN single point with band energies (8 atoms, 420 k-points, bands at 128 k-points): 22 s on 4 vCPUs (AMD EPYC).", "r²SCAN single point with band energies, 4 runs (8 atoms, 420 k-points): from 8 s (bands at 330 k-points) to 13 s (bands at 832 k-points) on 16 vCPUs (AMD EPYC), summing to 41 s.", "BoltzTraP2, band interpolation and Boltzmann transport, 3 runs (8 atoms, 7 bands): from 7 s (330 irreducible k-points) to 10 s (832 irreducible k-points) on 4 vCPUs (AMD EPYC), summing to 25 s.", "Together these used 14 vCPU-minutes."]}}